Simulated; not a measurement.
{"formula": "FePdTe4", "space_group": "P2/m", "property": "one free layer's structure and bands, and the energy to peel it off the crystal", "method": {"name": "r²SCAN+rVV10", "program": "dft", "known_error": "Layers with moments or a Hubbard U are all but untested against measurement, and in our tests of r²SCAN+rVV10 on others its exfoliation energies lay within the wide scatter of measurements for three crystals and 35% under the one measurement for a fourth, and of gapless layers only graphene has been compared, whose work function it put 0.3 eV too low."}, "notes": ["Energies are for each Å² that the layer has in the crystal.", "The layer's values leave out spin–orbit coupling.", "The free layer keeps the order of spins that it has within the crystal, and no other was tried.", "r²SCAN can give a metal moments that the real one lacks, so the layer's may be false, and so may the bands that it has with them.", "The shortest contact between the crystal's layers is Te–Te.", "The layer was relaxed with about 14 Å of vacuum between its images, keeping its symmetry, and wasn't tested for distortions or unstable vibrations. Its cell is converged to about 0.3% by its stress, with any steps made between relaxations in fixed cells.", "The space group and the ground state are the bulk crystal's, as are the sizes of the errors in the later notes, though their warnings about the method hold for the layer too.", "The remaining notes are on the crystal's structure and ground state.", "r²SCAN+rVV10 can give a metal moments that are too large, or that the real one lacks, and can choose the wrong order."], "caution": "Some of these results are doubtful; see the notes after them.", "values": {"exfoliation_energy_meV_per_Å2": 32.7, "exfoliation_energy_meV_per_atom": 149, "layer_band_gap_eV": 0.0, "layer_states_at_fermi_level_per_eV_per_atom": 0.24, "layer_band_overlap_eV": 0.13, "layer_work_function_eV": 4.78, "layer_magnetic_order": "antiferromagnetic", "layer_thickness_between_outermost_nuclei_Å": 2.95, "layer_strain_when_freed_percent": {"least": -4.3, "greatest": -3.6}, "layer_spacing_in_the_crystal_Å": 5.4, "shortest_contact_between_layers_Å": 3.4}, "structure": {"free_layer": {"layer_group_in_its_standard_setting": "p2/m11", "cell": {"a": 7.595, "b": 7.64, "gamma": 119.81}, "columns": ["element", "x", "y", "height_Å", "moment_within_its_sphere_μB"], "atoms": [["Fe", 0.0, 0.0, 0.0, 2.16], ["Fe", 0.5, 0.0, 0.0, -2.16], ["Pd", 0.0, 0.5, 0.0, 0.0], ["Pd", 0.5, 0.5, 0.0, 0.0], ["Te", 0.1598, 0.3196, -1.473, 0.0], ["Te", 0.6598, 0.3196, -1.473, 0.0], ["Te", 0.1717, 0.8433, -1.453, 0.0], ["Te", 0.6717, 0.8433, -1.453, 0.0], ["Te", 0.3283, 0.1567, 1.453, 0.0], ["Te", 0.8283, 0.1567, 1.453, 0.0], ["Te", 0.3402, 0.6804, 1.473, 0.0], ["Te", 0.8402, 0.6804, 1.473, 0.0]], "relaxed_in": "r²SCAN+rVV10"}, "bulk_crystal": {"cell": {"a": 5.404, "b": 3.967, "c": 6.873, "beta": 90.29}, "sites": [["Fe", "1a", 0, 0, 0], ["Pd", "1f", 0, 0.5, 0.5], ["Te", "2m", 0.2569, 0, 0.3274], ["Te", "2n", 0.259, 0.5, 0.8405]], "relaxed_in": "r²SCAN+rVV10", "starting_structure": "a calculated one from the Alexandria database"}}, "ground_state": {"method": "r²SCAN+rVV10", "program": "dft", "energy_above_hull_meV_per_atom": 42, "magnetic_order": "antiferromagnetic"}, "notes_on_the_results": {"notes": ["The layer's bands overlap only slightly, and the method makes gaps too narrow, so the real layer may have one.", "The cell given is the layer's magnetic one, with 2 times the area of its chemical cell."]}, "run_times": {"this_property": ["r²SCAN+rVV10 single point, 13 runs (12 atoms, spin-polarised): from 25 s (49 k-points, cell with vacuum) to 4.0 min (588 k-points) on 16 vCPUs (Intel Xeon), summing to 31 min.", "r²SCAN+rVV10 relaxation in a fixed cell, 6 runs (12 atoms, 49 k-points, spin-polarised, cell with vacuum): from 28 s to 62 s (both of those: 4 steps) on 16 vCPUs (Intel Xeon), summing to 3.8 min.", "r²SCAN+rVV10 single point with band energies, 3 runs (12 atoms, 64 k-points, spin-polarised, cell with vacuum): from 46 s (bands at 31 k-points) to 90 s (bands at 104 k-points) on 16 vCPUs (Intel Xeon), summing to 3.3 min.", "Together these used 10 vCPU-hours."]}}